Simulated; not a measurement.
{"formula": "Bi2Ge2O7", "space_group": "C2/m", "property": "surface energy and band edges", "of": {"face": "(0 1 0)", "termination": "Bi, with 2 O at 0.38 Å beneath it as cut"}, "method": {"name": "r²SCAN on a slab, with HSE06 for the band edges that are marked so", "program": "dft", "known_error": "In our tests on ten faces, ionisation energies were on average 0.4 eV off in HSE06 and 0.8 in r²SCAN, and up to 1.1 and 1.7 too low (MgO), and seven faces' affinities 0.3 and 0.4 eV off on average, and up to 0.9 and 1.2; the surface energy is untested."}, "notes": ["The cut breaks 11.2 Bi–O (2.46 Å) bonds per nm², for the two new faces together.", "The slab is bare and stoichiometric. A learned potential (PET-OMat) chose its cut and starting positions, from which r²SCAN relaxed it, with its middle held. A reconstruction may have been missed.", "The remaining notes are on the crystal's structure and ground state.", "With spin–orbit coupling a gap in r²SCAN is usually too narrow, so it needn't be nearer the real one than the gap without."], "caution": "The crystal's structure or ground state is in some doubt; see the notes after the results.", "structure": {"cell": {"a": 7.324, "b": 9.102, "c": 4.935, "beta": 99.45}, "sites": [["Bi", "4g", 0, 0.2992, 0], ["Ge", "4i", 0.2296, 0, 0.4336], ["O", "2c", 0, 0, 0.5], ["O", "4i", 0.3816, 0, 0.7513], ["O", "8j", 0.2614, 0.1588, 0.2494]], "relaxed_in": "r²SCAN", "starting_structure": "a calculated one, made by putting other elements into a structure from the Materials Project or the Crystallography Open Database and relaxing it with the learned potential PET-OMat", "slab": {"atoms": 55, "thickness_A": 22.8, "surface_cell": {"a": 4.93, "b": 7.32, "gamma": 80.5}}}, "values": {"surface_energy_J_per_m2": 0.46, "ionisation_energy_eV": 5.6, "electron_affinity_eV": 3.18, "ionisation_energy_hse06_eV": 6.07, "electron_affinity_hse06_eV": 2.92, "gap_at_face_eV": 2.43, "tensile_surface_stress_averaged_over_directions_N_per_m": 1.2, "outer_atoms_move_out_from_slab_middle_A": {"Bi": -0.23}}, "ground_state": {"method": "r²SCAN", "program": "dft", "energy_above_hull_meV_per_atom": 48, "magnetic_order": "none"}, "notes_on_the_results": {"notes": ["The values leave out spin–orbit coupling, which takes the crystal's gap from 2.43 to 2.06 eV, and can move both band edges.", "The remaining notes are on the crystal's structure and ground state.", "Learned potentials relaxed some other structures of this formula and put them higher, and DFT didn't calculate them, so one may still be lower.", "Without spin–orbit coupling, a wide gap in r²SCAN of an oxide of Bi is typically within about 10% of the measured edge of absorption."]}, "run_times": {"this_property": ["The learned potential PET-OMat, first guess at the structure, which DFT may not use (11 atoms): 9 s on 4 vCPUs (AMD EPYC).", "The learned potential PET-OMat, screening and relaxations of candidate slabs, 3 runs (at most 128 atoms): from 54 s (1 face) to 12 min (13 faces) on 16 vCPUs (Intel Xeon), summing to 14 min.", "r²SCAN relaxation in a fixed cell, 6 runs (cell with vacuum): from 18 s (33 atoms, 12 k-points, 8 steps) to 45 s (55 atoms, 12 k-points, 6 steps) on 16 vCPUs (AMD EPYC), summing to 2.6 min.", "r²SCAN single point, 7 runs (cell with vacuum): from 8 s (33 atoms, 9 k-points) to 23 s (55 atoms, 16 k-points) on 16 vCPUs (AMD EPYC), summing to 1.8 min.", "r²SCAN single point, 5 runs: from 8 s (11 atoms, 90 k-points) to 21 s (33 atoms, 6 k-points, cell with vacuum) on 4 vCPUs (AMD EPYC), summing to 62 s.", "r²SCAN single point with band energies, 3 runs (cell with vacuum): from 35 s (33 atoms, 20 k-points, bands at 38 k-points) to 65 s (55 atoms, 16 k-points, bands at 38 k-points) on 16 vCPUs (AMD EPYC), summing to 2.3 min.", "r²SCAN single point with band energies, 2 runs (11 atoms, bands at 1 k-point): 7 s (54 k-points) and 8 s (75 k-points) on 4 vCPUs (AMD EPYC).", "HSE06 single point with band energies (11 atoms, 75 k-points, bands at 3 k-points): 15 s on 16 vCPUs (AMD EPYC).", "HSE06 single point, 3 runs (cell with vacuum): from 2.4 min (22 atoms, 9 k-points) to 6.8 min (33 atoms, 9 k-points) on 16 vCPUs (AMD EPYC), summing to 14 min.", "Together these used 9.4 vCPU-hours.", "These runs were for 3 cuts of its faces together."]}}